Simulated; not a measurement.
{"material": "Pm-3m Pd₃Sn(100) on I4₁/amd MoB(001)", "family": "joints between two conductors", "design": {"substrate": "MoB", "film": "Pd3Sn", "fit": 1}, "method": "One abrupt interface between two stoichiometric slabs in vacuum, at 0 K, with the film strained to the substrate. Indices are on the axes of each space group's standard setting. Each crystal was relaxed beforehand in r²SCAN+rVV10 in VASP. The learned potential PET-MAD ranked its faces and endings, and with D3 chose the arrangement, and but for magnetic metals and some other magnets set the film's thinning and inner displacements and each slab's far face, which DFT holds as they are. r²SCAN+rVV10 in our DFT code (PAW, 480 eV, dipole correction) relaxed up to 6 Å on each side of the interface, and the same atoms of each slab alone, for up to three pairs of endings. The values are those of the pair with the highest work of separation less the cost of its two cuts, which is the potential's less what the bare slabs gain in DFT.", "check_against_measurements": {"summary": "The works were compared with published values for 30 pairs. The 6 pairs of solid elements, whose values rest on estimated surface energies, were 0.27 J/m² off (root mean square), but the 24 of a metal on a carbide, nitride or boride, mostly measured as liquid drops and then raised by 28% (the median by which the solid metals' calculated surface energies exceed their liquids' measured surface tensions), were 1.3 J/m² too high on average, and their differences hardly beat predicting none (1.15 against 1.26 J/m²). The work functions of 41 faces, nearly all of elements, were 0.31 eV off, and 0.11 eV too low on average. Works between other compounds, and the distance, are unchecked. About a fifth of the library was added after this comparison: most of its magnets, ordered alloys and semimetals, every crystal of over 24 atoms, and those with Pr, Nd or a noble gas.", "properties": {"work of separation": {"bar": "missed, with an error in a change of 1.18 J/m², against a bar of 0.45 and 1.44 for predicting no change", "least_change_taken_as_resolved": "1.45 J/m²"}, "contact potential": {"bar": "missed, with an error in a change of 0.41 eV, against a bar of 0.30 and 0.82 for predicting no change", "least_change_taken_as_resolved": "0.45 eV"}}}, "warnings": ["Nothing tests whether the two crystals would react, or whether this interface could be grown. Other faces, endings or oxygen contents can give very different values."], "substrate": {"formula": "MoB", "space_group": "I4_1/amd", "lattice_lengths_A": [3.115, 3.115, 16.951], "face": "(001)", "cells_in_the_ending": 1, "outer_planes_before_relaxing": "B, Mo at 0.7 Å, Mo at 2.5 Å", "bare_work_function_eV": 4.66}, "film": {"formula": "Pd3Sn", "space_group": "Pm-3m", "lattice_lengths_A": [3.993, 3.993, 3.993], "face": "(100)", "cells_in_the_ending": 1, "outer_planes_before_relaxing": "Pd₂, PdSn at 2.0 Å", "note": "The lattice lengths are the unstrained crystal's, and the bare levels the strained film's.", "bare_work_function_eV": 4.99}, "fit": "5 cells of Pd₃Sn(100) on 8 of MoB(001), with [02-1] along [1-10], in 77.6 Å² and 156 atoms; the film is strained by −1.3% and −1.3% in the plane and +1.6% along its normal", "values": {"work_of_separation_J_per_m2": 3.89, "shortest_distance_across_A": 2.03, "contact_potential_eV": 0.33}, "standard_errors": {}, "definitions": {"work_of_separation_J_per_m2": "The energy to part the interface into two relaxed slabs, with the film still strained.", "shortest_distance_across_A": "The shortest distance between an atom of the substrate and one of the film.", "contact_potential_eV": "The film's work function less the substrate's, on the bare faces that join."}, "search": ["the learned potential PET-MAD, with D3's dispersion, relaxed 32 placings of 2 pairs of endings, and has a work of separation of 3.99 J/m² for this one", "MoB ends, before relaxing and in one cell of its face, in B, Mo at 0.7 Å, Mo at 2.5 Å", "Pd₃Sn ends, before relaxing and in one cell of its face, in Pd₂, PdSn at 2.0 Å"], "other_endings": ["in the same DFT with Pd₃Sn ending in PdSn, Pd₂ at 2.0 Å, which ranks 1.24 J/m² behind: contact potential −0.54 eV and work of separation 2.64 J/m² (its joined cell's furthest atom, of B, moved 0.36 Å)"], "bonding": "shortest distance across 2.03 Å (Pd–B, the film's atom first); contacts within 1.17 times their covalent radii and 0.7 Å of both atoms' shortest: Pd–B 23.2 per nm² at 2.03–2.50 Å, Pd–Mo 10.3 per nm² at 2.63–2.68 Å", "structure": {"cell_A": [[6.23, 6.23, 0.0], [-6.23, 6.23, 0.0], [0.0, 0.0, 38.4]], "symbols": "B Mo Mo B B Mo Mo B B Mo Mo B B Mo Mo B B Mo Mo B B Mo Mo B B Mo Mo B B Mo Mo B B Mo Mo B B Mo Mo B B Mo Mo B B Mo Mo B B Mo Mo B B Mo Mo B B Mo Mo B B Mo Mo B B Mo Mo B B Mo Mo B B Mo Mo B B Mo Mo B B Mo Mo B B Mo Mo B B Mo Mo B B Mo Mo B Pd Sn Pd Pd Pd Sn Pd Pd Pd Sn Pd Pd Pd Sn Pd Pd Pd Sn Pd Pd Pd Sn Pd Pd Pd Sn Pd Pd Pd Sn Pd Pd Pd Sn Pd Pd Pd Sn Pd Pd Pd Sn Pd Pd Pd Sn Pd Pd Pd Sn Pd Pd Pd Sn Pd Pd Pd Sn Pd Pd", "substrate_atoms": 96, "positions_from_the_learned_potential_A": [[-1.56, 3.12, 7.65], [-0.0, 4.67, 7.98], [-1.56, 3.11, 9.88], [-0.0, 4.67, 10.51], [-1.56, 4.67, 11.58], [-0.0, 6.23, 12.28], [-1.56, 4.66, 14.07], [-0.01, 6.23, 14.74], [-3.11, 4.67, 15.8], [-1.56, 6.23, 16.5], [-3.09, 4.71, 18.27], [-1.57, 6.23, 18.84], [-1.56, 6.23, 7.65], [-0.0, 7.79, 7.98], [-1.56, 6.23, 9.88], [-0.0, 7.79, 10.51], [-1.56, 7.79, 11.58], [-0.0, 9.35, 12.28], [-1.56, 7.8, 14.07], [-0.01, 9.35, 14.77], [-3.11, 7.79, 15.8], [-1.56, 9.34, 16.55], [-3.16, 7.81, 18.25], [-1.56, 9.34, 19.12], [-4.67, 6.23, 7.65], [-3.12, 7.79, 7.98], [-4.67, 6.23, 9.88], [-3.12, 7.79, 10.51], [1.56, 1.56, 11.58], [3.11, 3.12, 12.28], [1.56, 1.57, 14.06], [-3.11, 9.34, 14.77], [-0.01, 1.56, 15.8], [1.56, 3.11, 16.5], [-0.02, 1.51, 18.27], [1.56, 3.11, 18.84], [1.56, 3.12, 7.65], [3.11, 4.67, 7.98], [1.56, 3.11, 9.88], [3.11, 4.67, 10.51], [1.56, 4.67, 11.58], [3.11, 6.23, 12.28], [1.56, 4.66, 14.06], [3.12, 6.23, 14.74], [-0.01, 4.67, 15.8], [1.56, 6.23, 16.43], [0.04, 4.64, 18.27], [1.56, 6.22, 18.63], [1.56, 6.23, 7.65], [3.11, 7.79, 7.98], [1.56, 6.23, 9.88], [3.11, 7.79, 10.51], [1.56, 7.79, 11.58], [-3.12, 3.12, 12.28], [1.56, 7.8, 14.06], [-3.11, 3.11, 14.77], [-0.0, 7.79, 15.8], [1.56, 9.35, 16.5], [-0.02, 7.74, 18.25], [1.55, 9.33, 18.84], [1.56, 9.35, 7.65], [-3.12, 4.67, 7.98], [1.56, 9.34, 9.88], [-3.12, 4.67, 10.51], [1.56, 10.9, 11.58], [-3.12, 6.23, 12.28], [1.56, 10.89, 14.06], [-3.11, 6.23, 14.74], [-0.01, 10.9, 15.8], [-4.67, 6.23, 16.43], [0.04, 10.87, 18.25], [-4.67, 6.23, 18.63], [-1.56, 9.35, 7.65], [-0.0, 10.9, 7.98], [-1.56, 9.34, 9.88], [-0.0, 10.9, 10.51], [4.67, 4.67, 11.58], [-0.0, 0.0, 12.28], [-1.56, 10.89, 14.07], [6.22, 6.23, 14.74], [3.12, 4.67, 15.8], [4.67, 6.23, 16.5], [3.14, 4.71, 18.25], [4.68, 6.22, 18.84], [4.67, 6.23, 7.65], [-0.0, 1.56, 7.98], [4.67, 6.23, 9.88], [-0.0, 1.56, 10.51], [4.67, 7.79, 11.58], [-0.0, 3.12, 12.28], [-1.56, 1.57, 14.07], [-0.01, 3.11, 14.77], [3.12, 7.79, 15.8], [-1.56, 3.11, 16.54], [3.07, 7.81, 18.27], [-1.56, 3.11, 19.02], [-1.56, 9.35, 30.75], [3.43, 5.61, 30.72], [-0.93, 11.21, 28.75], [2.8, 3.74, 28.75], [-1.56, 9.35, 26.73], [3.43, 5.61, 26.7], [-0.94, 11.22, 24.71], [2.8, 3.74, 24.71], [-1.56, 9.35, 22.74], [3.4, 5.61, 22.67], [-1.11, 11.22, 20.64], [2.8, 3.57, 20.64], [2.18, 8.1, 30.75], [0.94, 10.59, 30.72], [-3.42, 3.74, 28.75], [0.31, 8.72, 28.75], [2.18, 8.1, 26.73], [0.93, 10.59, 26.7], [-3.43, 3.73, 24.71], [0.31, 8.72, 24.71], [2.18, 8.08, 22.7], [0.94, 10.62, 22.67], [-3.42, 3.6, 20.64], [0.3, 8.9, 20.64], [-2.8, 5.61, 30.75], [-4.05, 8.1, 30.72], [-2.18, 7.47, 28.75], [-4.67, 6.23, 28.75], [-2.81, 5.61, 26.73], [-4.05, 8.1, 26.7], [-2.18, 7.47, 24.71], [-4.67, 6.23, 24.72], [-2.83, 5.61, 22.7], [-4.05, 8.08, 22.67], [-2.02, 7.48, 20.64], [-4.68, 6.23, 20.67], [0.94, 4.36, 30.75], [-0.31, 6.85, 30.72], [1.56, 6.23, 28.75], [-0.93, 4.98, 28.75], [0.93, 4.36, 26.73], [-0.31, 6.85, 26.7], [1.56, 6.23, 24.72], [-0.94, 4.99, 24.71], [0.93, 4.38, 22.7], [-0.29, 6.85, 22.67], [1.56, 6.24, 20.67], [-1.07, 4.99, 20.65], [-0.31, 0.62, 30.75], [-1.56, 3.11, 30.72], [0.31, 2.49, 28.75], [4.05, 7.48, 28.75], [-0.31, 0.62, 26.73], [-1.56, 3.11, 26.7], [0.31, 2.5, 24.71], [4.05, 7.47, 24.71], [-0.29, 0.63, 22.7], [-1.56, 3.12, 22.71], [0.3, 2.64, 20.64], [4.19, 7.48, 20.65]], "relaxed_positions_A": [[-1.56, 3.12, 7.65], [-0.0, 4.67, 7.98], [-1.56, 3.11, 9.88], [-0.0, 4.67, 10.51], [-1.56, 4.67, 11.58], [-0.0, 6.23, 12.28], [-1.56, 4.67, 14.08], [-0.01, 6.23, 14.76], [-3.11, 4.67, 15.81], [-1.56, 6.23, 16.52], [-3.1, 4.71, 18.3], [-1.55, 6.24, 18.87], [-1.56, 6.23, 7.65], [-0.0, 7.79, 7.98], [-1.56, 6.23, 9.88], [-0.0, 7.79, 10.51], [-1.56, 7.79, 11.58], [-0.0, 9.35, 12.28], [-1.56, 7.8, 14.08], [-0.01, 9.34, 14.79], [-3.11, 7.79, 15.8], [-1.56, 9.35, 16.59], [-3.15, 7.8, 18.26], [-1.56, 9.35, 19.19], [-4.67, 6.23, 7.65], [-3.12, 7.79, 7.98], [-4.67, 6.23, 9.88], [-3.12, 7.79, 10.51], [1.56, 1.56, 11.58], [3.11, 3.12, 12.28], [1.56, 1.57, 14.07], [-3.11, 9.35, 14.79], [-0.0, 1.56, 15.81], [1.56, 3.11, 16.52], [-0.01, 1.52, 18.3], [1.56, 3.11, 18.87], [1.56, 3.12, 7.65], [3.11, 4.67, 7.98], [1.56, 3.11, 9.88], [3.11, 4.67, 10.51], [1.56, 4.67, 11.58], [3.11, 6.23, 12.28], [1.56, 4.67, 14.06], [3.12, 6.23, 14.76], [-0.0, 4.67, 15.81], [1.56, 6.23, 16.45], [0.04, 4.66, 18.3], [1.56, 6.23, 18.65], [1.56, 6.23, 7.65], [3.11, 7.79, 7.98], [1.56, 6.23, 9.88], [3.11, 7.79, 10.51], [1.56, 7.79, 11.58], [-3.12, 3.12, 12.28], [1.56, 7.8, 14.06], [-3.11, 3.12, 14.8], [-0.0, 7.79, 15.8], [1.56, 9.35, 16.52], [-0.01, 7.76, 18.26], [1.55, 9.36, 18.87], [1.56, 9.35, 7.65], [-3.12, 4.67, 7.98], [1.56, 9.34, 9.88], [-3.12, 4.67, 10.51], [1.56, 10.9, 11.58], [-3.12, 6.23, 12.28], [1.56, 10.9, 14.07], [-3.11, 6.23, 14.76], [-0.0, 10.9, 15.8], [-4.67, 6.23, 16.45], [0.03, 10.9, 18.26], [-4.67, 6.23, 18.66], [-1.56, 9.35, 7.65], [-0.0, 10.9, 7.98], [-1.56, 9.34, 9.88], [-0.0, 10.9, 10.51], [4.67, 4.67, 11.58], [-0.0, 0.0, 12.28], [-1.56, 10.89, 14.08], [6.22, 6.23, 14.76], [3.12, 4.67, 15.8], [4.67, 6.23, 16.52], [3.13, 4.7, 18.26], [4.66, 6.23, 18.87], [4.67, 6.23, 7.65], [-0.0, 1.56, 7.98], [4.67, 6.23, 9.88], [-0.0, 1.56, 10.51], [4.67, 7.79, 11.58], [-0.0, 3.12, 12.28], [-1.56, 1.57, 14.08], [-0.01, 3.11, 14.8], [3.11, 7.79, 15.81], [-1.56, 3.12, 16.57], [3.07, 7.8, 18.3], [-1.56, 3.12, 19.07], [-1.56, 9.35, 30.79], [3.43, 5.61, 30.75], [-0.93, 11.21, 28.79], [2.8, 3.74, 28.79], [-1.56, 9.35, 26.77], [3.43, 5.61, 26.74], [-0.94, 11.22, 24.74], [2.8, 3.73, 24.74], [-1.56, 9.35, 22.74], [3.4, 5.6, 22.72], [-1.13, 11.22, 20.65], [2.79, 3.56, 20.66], [2.18, 8.1, 30.79], [0.94, 10.59, 30.75], [-3.43, 3.74, 28.79], [0.31, 8.72, 28.79], [2.18, 8.1, 26.77], [0.93, 10.59, 26.74], [-3.44, 3.73, 24.74], [0.31, 8.73, 24.74], [2.19, 8.06, 22.73], [0.93, 10.62, 22.71], [-3.41, 3.62, 20.67], [0.32, 8.91, 20.65], [-2.8, 5.61, 30.79], [-4.05, 8.1, 30.75], [-2.18, 7.48, 28.79], [-4.67, 6.23, 28.79], [-2.81, 5.61, 26.77], [-4.05, 8.1, 26.74], [-2.18, 7.48, 24.74], [-4.67, 6.23, 24.77], [-2.84, 5.61, 22.74], [-4.05, 8.08, 22.71], [-1.99, 7.48, 20.65], [-4.67, 6.23, 20.69], [0.94, 4.37, 30.79], [-0.31, 6.85, 30.75], [1.56, 6.23, 28.79], [-0.93, 4.99, 28.79], [0.93, 4.36, 26.77], [-0.31, 6.85, 26.74], [1.56, 6.23, 24.76], [-0.95, 4.99, 24.75], [0.92, 4.4, 22.74], [-0.29, 6.86, 22.71], [1.56, 6.23, 20.68], [-1.06, 4.97, 20.67], [-0.31, 0.63, 30.79], [-1.56, 3.12, 30.75], [0.31, 2.49, 28.79], [4.05, 7.48, 28.79], [-0.31, 0.63, 26.77], [-1.56, 3.12, 26.74], [0.32, 2.5, 24.74], [4.06, 7.47, 24.75], [-0.28, 0.63, 22.74], [-1.56, 3.12, 22.74], [0.3, 2.61, 20.67], [4.17, 7.5, 20.67]], "largest_force_eV_per_A": 0.046}, "run_times": ["structure search with the learned potential PET-MAD and D3 (156 atoms): 246 s on 16 vCPUs (AMD EPYC).", "r²SCAN+rVV10 relaxation of a slab in our DFT code, 5 runs (60 to 156 atoms): 59 to 562 s each on 16 vCPUs (AMD EPYC, Intel Xeon).", "r²SCAN+rVV10 single point of a slab in our DFT code, 5 runs (60 to 156 atoms): 89 to 492 s each on 16 vCPUs (AMD EPYC, Intel Xeon)."]}